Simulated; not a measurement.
{"formula": "BaIn2O4", "space_group": "P2_1/c", "property": "Bader charges", "method": {"name": "r²SCAN, with Bader's analysis of the density", "program": "our DFT code", "known_error": "In our tests on over 100 crystals, our DFT code's and VASP's mean charges of an element differed by 0.01 e in the median, and by about 0.3 e at most, in perchlorates, where our DFT code's match a calculation with all the electrons."}, "notes": ["Sites are numbered by element in the order of the structure's list, and are given only where an element's atoms differ by 0.05 e or more.", "A Bader charge is not an oxidation state: in a salt it's usually smaller, and in an alloy it also counts how the atoms share the space.", "Our own script averages the atoms' charges, and gives any maximum of the density on a bond between two like atoms of a non-metal or metalloid to those atoms.", "The remaining notes are on the crystal's structure and ground state.", "The gap of an oxide of Zn, Cd, In or tetravalent Sn in r²SCAN is often half the real one."], "caution": "The crystal's structure or ground state is in some doubt; see the notes after the results.", "values": {"mean_charges_e": {"Ba": 1.57, "In": 1.91, "O": -1.35}, "charges_of_unlike_sites_e": {"In1": 1.95, "In2": 1.92, "In3": 1.9, "In4": 1.88, "O1": -1.38, "O2": -1.39, "O3": -1.35, "O4": -1.34, "O5": -1.35, "O6": -1.33, "O7": -1.33, "O8": -1.31}, "mean_basin_volumes_Å3": {"Ba": 23.3, "In": 12.1, "O": 14.0}}, "structure": {"cell": {"a": 10.424, "b": 5.847, "c": 14.478, "beta": 110.06}, "sites": [["Ba", "4e", 0.0799, 0.2438, 0.4384], ["Ba", "4e", 0.2461, 0.7436, 0.3092], ["In", "4e", 0.0821, 0.2433, 0.1864], ["In", "4e", 0.2729, 0.7496, 0.5701], ["In", "4e", 0.3784, 0.2457, 0.6929], ["In", "4e", 0.4445, 0.2462, 0.4462], ["O", "4e", 0.0089, 0.0175, 0.2677], ["O", "4e", 0.0914, 0.6948, 0.4463], ["O", "4e", 0.1881, 0.0419, 0.6149], ["O", "4e", 0.2155, 0.5069, 0.6543], ["O", "4e", 0.2833, 0.2025, 0.8168], ["O", "4e", 0.367, 0.5755, 0.9803], ["O", "4e", 0.419, 0.0523, 0.065], ["O", "4e", 0.4614, 0.5958, 0.1917]], "relaxed_in": "r²SCAN", "starting_structure": "a calculated one from the Materials Project"}, "ground_state": {"method": "r²SCAN", "program": "our DFT code", "energy_above_hull_meV_per_atom": 20, "magnetic_order": "none"}, "notes_on_the_results": {"notes": ["The remaining notes are on the crystal's structure and ground state.", "The crystal lies 20 meV per atom above another structure of this formula, one from OQMD in space group P2_1/m."]}, "run_times": {"this_property": ["Our DFT code, r²SCAN single point with Bader charges (56 atoms, 48 k-points): 48 s on 16 vCPUs (AMD EPYC)."]}}